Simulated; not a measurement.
{"formula": "Fe3Se4", "space_group": "I4_1", "property": "refractive index and optical absorption", "method": {"name": "r²SCAN by independent particles, moved to HSE06's gap, without excitons, local fields, phonons or spin–orbit coupling", "program": "dft", "known_error": "We have no test on magnets, and in our tests on 54 other crystals with direct gaps over 1.2 eV, it missed the refractive index measured below the gap by 3% on average."}, "notes": ["HSE06 can open a false gap in a magnetic chalcogenide, pnictide or intermetallic compound of V, Cr, Fe, Co or Ni that is really a metal, or make a real gap far too wide: in one of our tests three times the measured one.", "The onsets share the error of HSE06's gap. In our tests on 44 magnetic insulators of 3d metals, HSE06 missed the measured gap, mostly an edge of absorption, by 0.7 eV on average, and was usually too wide.", "Coordinates of k are in the reciprocal axes of the conventional cell.", "The remaining notes are on the crystal's structure and ground state.", "A non-collinear magnetic order, of which none was calculated, may be lower.", "r²SCAN's large moments can open a gap in a chalcogenide or pnictide of Fe, Co or Ni that is really a metal, as FeSe is, though a real gap may also be over twice as wide.", "r²SCAN can choose the wrong magnetic order, or give one to a crystal that really has none."], "caution": "Some of these results are doubtful; see the notes after them.", "structure": {"cell": {"a": 8.859, "c": 9.265}, "sites": [["Fe", "4a", 0, 0, 0], ["Fe", "8b", 0.1253, 0.2467, 0.1483], ["Se", "8b", 0.0031, 0.258, 0.3744], ["Se", "8b", 0.0206, 0.2621, 0.9151]], "relaxed_in": "r²SCAN", "starting_structure": "a calculated one from the Open Quantum Materials Database"}, "values": {"refractive_index_at_long_wavelengths": 3.17, "electronic_permittivity": 10.1, "refractive_index_at_589_nm": 2.98, "refractive_index_at_589_nm_by_polarisation": {"across c": 2.83, "along c": 3.28}, "birefringence_at_long_wavelengths": 0.155, "birefringence_at_589_nm": 0.451, "abbe_number": null, "onset_of_direct_absorption_at_1_per_μm_eV": 1.28, "onset_above_band_gap_eV": 0.21, "onset_of_direct_absorption_at_10_per_μm_eV": 1.44, "direct_absorption_at_589_nm_per_μm": 33, "efficiency_of_an_ideal_solar_cell_0.5_μm_thick_by_direct_absorption_percent": 25.6}, "ground_state": {"method": "r²SCAN", "program": "dft", "energy_above_hull_meV_per_atom": 112, "magnetic_order": "antiferromagnetic"}, "notes_on_the_results": {"notes": ["Every transition is moved up by 0.84 eV, which makes the least direct gap 1.28 eV, as in HSE06. The band gap in HSE06 is 1.06 eV, and without phonons nothing is absorbed between the two.", "The transition across r²SCAN's least direct gap, at a point near k = (0.16, 0.25, 0), is weak: its Kane energy 2|p|²/m is 0.05 eV, as a mean over polarisations (0.06 across c and 0.02 along c). No transition at that point up to 3.0 eV higher has a mean Kane energy of 1 eV.", "Up to 8 eV, the mean ε₂, smoothed by 0.1 eV, has peaks of 10 at 2.0 eV and 9.3 at 3.1 eV.", "Light of 589 nm lies above the direct gap, so the index there is the real part of a complex one, which we haven't tested and which can change fast with the wavelength. The mean index doesn't rise from 656 nm to 486, where it is 3.61 and 2.79, so it has no Abbe number.", "Sunlight (AM1.5G) offers 45.1 mA/cm² above the band gap of 1.06 eV, of which a film 500 nm thick on a mirror, with no reflection at its front, absorbs 36.4 by direct transitions. With only the radiative loss of a perfect absorber with that gap, a film's efficiency would be 25.6%. That is as uncertain as the absorption near the edge.", "The shift exceeds the gap that it corrects, so the strength of the absorption near the edge is uncertain. Where that absorption is strong, the index is uncertain too, even at long wavelengths. In a magnet one shift for all transitions is crude, and those within an ion's own shell, which colour many such crystals, are missing.", "The remaining notes are on the crystal's structure and ground state.", "The crystal's relaxation began in space group I2_12_12_1 with 14 atoms in the primitive cell, and didn't keep that symmetry.", "Another structure of this formula, one built by analogy with a form of Co₃Se₄, in space group Fd-3m, lies 55 meV per atom below the crystal.", "Another structure of this formula, a measured one (COD 1527086) in space group C2/m, lies 16 meV per atom below the crystal."]}, "run_times": {"this_property": ["HSE06 single point with band energies (14 atoms, 3×3×3 k-mesh, bands at 7 k-points, spin-polarised): 97 s on 16 vCPUs (Intel Xeon).", "r²SCAN single point with independent-particle optics (14 atoms, 105 k-points, 208 bands, k·p interpolation between the k-points, spin-polarised): 3.2 min on 16 vCPUs (Intel Xeon).", "r²SCAN single point with independent-particle optics (14 atoms, 105 k-points, 1 k-point for the optics, 49 empty bands, spin-polarised): 3.3 min on 16 vCPUs (Intel Xeon).", "Together these used 2.2 vCPU-hours."]}}